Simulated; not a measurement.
{"formula": "LiTlCuF6", "space_group": "C2/c", "property": "orbital make-up of the electronic states", "method": {"name": "r²SCAN+U (U = 3 eV on Cu), with Löwdin's projections of the states", "program": "our DFT code", "known_error": "In our tests on eleven compounds of Cr to Ni, VASP's U, which acts on other orbitals than our DFT code's, gave the d states 1 to 9 points more of the valence edge, in one made the lowest empty state another band's, and moved the d states' centre up by up to 0.4 eV and the anion's p down by up to 0.6 in the five where those were compared, while another choice of orbitals often changes a share by 10 to 60% of itself."}, "notes": ["Our DFT code projects the states on free atoms' orbitals, made orthogonal by Löwdin's method, and our own script averages over energy, so counts and shares are approximate.", "A shell's centre is the mean energy of the middle 80% of its filled states, over all its element's atoms, and its marks are the means around their 10% and 90% points. Its count includes its share of the bonds, so a formally empty shell has one too.", "What a shell has below the lowest energy that is counted, as in the 2s bands of N, O and F, is left out, so its count can be short.", "Energies are from the valence-band top, and states are counted down to −12 eV, or −17 for Tl 6s. A shell may have gaps between its marks, so its centre is a mean and needn't be a level. Weight in a distant band can pull a mark far out, and the centre too.", "The U lowers the filled states of the shell that it acts on and raises the empty ones, so these figures depend on its size.", "The shares of the highest filled and the lowest empty state are means over any states that are degenerate with them. Those within 0.3 eV can differ, since a flatter band nearby can outweigh that state.", "The rest of the states lies in shells that aren't named, such as most elements' outer s, or in no orbital, as between the atoms. Most metals' empty p shells aren't projected on, so their neighbours' counts and shares take in part of that weight.", "These states are calculated without spin–orbit coupling, which would split Tl 6p.", "The remaining notes are on the crystal's structure and ground state.", "In our tests on five chlorides and bromides, the gap in r²SCAN with a U was up to 1.5 eV too narrow. We have tested no fluoride, whose gap may be several eV too narrow.", "r²SCAN+U can choose the wrong magnetic order, or give one to a crystal that really has none.", "Where Cu is beyond divalent, the gap and the moments can be false: r²SCAN with a U gave both to LaCuO₃, whose films are paramagnetic metals (Wang et al., arXiv:2504.07369, 2025).", "With a U, an order of the d orbitals can distort a crystal far more than it really does."], "caution": "The crystal's structure or ground state is in some doubt; see the notes after the results.", "values": {"filled_shells": {"Tl 6s": {"electrons_per_atom": 0.6, "centre_eV": -5.96, "lower_mark_eV": -6.5, "upper_mark_eV": -3.5}, "Tl 6p": {"electrons_per_atom": 0.5, "centre_eV": -3.9, "lower_mark_eV": -5.1, "upper_mark_eV": -2.3}, "Cu 3d": {"electrons_per_atom": 9.1, "centre_eV": -2.99, "lower_mark_eV": -5.2, "upper_mark_eV": -0.8}, "F 2p": {"electrons_per_atom": 5.7, "centre_eV": -2.97, "lower_mark_eV": -5.1, "upper_mark_eV": -1.6}}, "shares_within_0.3_eV_of_the_valence_band_top_percent": {"Cu 3d": 56, "F 2p": 41, "Tl 6s": 1, "the rest": 3}, "shares_within_0.3_eV_of_the_conduction_band_bottom_percent": {"Tl 6s": 40, "F 2p": 21, "Cu 3d": 8, "Tl 6p": 1, "the rest": 30}, "shares_of_the_highest_filled_state_percent": {"Cu 3d": 53, "F 2p": 44, "the rest": 3}, "shares_of_the_lowest_empty_state_percent": {"Tl 6s": 42, "F 2p": 19, "Cu 3d": 3, "the rest": 36}}, "structure": {"cell": {"a": 5.022, "b": 9.06, "c": 9.512, "beta": 91.33}, "sites": [["Li", "4e", 0, 0.3383, 0.25], ["Tl", "4a", 0, 0, 0], ["Cu", "4e", 0, 0.668, 0.25], ["F", "8f", 0.1576, 0.4976, 0.1332], ["F", "8f", 0.1768, 0.17, 0.63], ["F", "8f", 0.1832, 0.1751, 0.1388]], "relaxed_in": "r²SCAN+U (U = 3 eV on Cu)", "starting_structure": "a calculated one from the Alexandria database"}, "ground_state": {"method": "r²SCAN+U", "program": "our DFT code", "energy_above_hull_meV_per_atom": 18, "magnetic_order": "antiferromagnetic", "kind_of_order_is_decided_in_this_method": false}, "notes_on_the_results": {"notes": ["The remaining notes are on the crystal's structure and ground state.", "The crystal's relaxation began in space group P-31c with 18 atoms in the primitive cell, and didn't keep that symmetry.", "The magnetic order is undecided, since the lowest states are too close to rank with confidence.", "The gap depends on the order: in r²SCAN+U and on the same k-points, another state, with a net moment of 1.0 μB per formula unit, has a gap that is 0.11 eV narrower.", "The electrons with a U may settle in several states, and this is the lowest that a search found in this cell."]}, "run_times": {"this_property": ["Our DFT code, r²SCAN+U single point with density of states (18 atoms, 108 k-points, 1,014-point k-mesh for the density of states, spin-polarised): 2.0 min on 16 vCPUs (Intel Xeon)."]}}